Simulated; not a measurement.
{"material": "A free film of polar orthorhombic (Pca2₁) ZrO2 with (001) faces, 6 layers of cations thick, in a 1×2 cell, at its crystal's own lattice, with 2 × (OH⁻ added on the polarisation's positive face and H⁺ added on its negative one) in the cell, doped with 1 × (2 N for O and 1 O vacancy) in the cell", "series": ["A free film of a compound in the phase polar orthorhombic (Pca2₁) with (001) faces, 6 layers of cations thick, in a 1×2 cell, at its crystal's own lattice, with 2 × (OH⁻ added on the polarisation's positive face and H⁺ added on its negative one) in the cell, doped with 1 × (2 N for O and 1 O vacancy) in the cell. What changes is the compound.", "A free film of ZrO2, 6 layers of cations thick, with 4 in each, at its crystal's own lattice, doped with 1 × (2 N for O and 1 O vacancy) in the cell. What changes is the phase and its face.", "A free film of polar orthorhombic (Pca2₁) ZrO2 with (001) faces, 6 layers of cations thick, in a 1×2 cell, at its crystal's own lattice, with 2 × (OH⁻ added on the polarisation's positive face and H⁺ added on its negative one) in the cell, doped with 1 × (a dopant's neutral group) in the cell. What changes is the dopant."], "method": "Plane-wave PAW DFT in VASP 6.6.1, with static nuclei and a 600 eV cutoff, on a neutral periodic film of Zr24O47H4N2 with 14 Å of vacuum and a dipole correction. It was cut from the crystal's r²SCAN+rVV10 structure (indexed on a cell of 5.273, 5.062 and 5.085 Å at 90.0°, 90.0° and 90.0°), with a face of 5.062 × 10.546 Å at 90.0°. Energies are on a 2×1 k-mesh that is shifted off Γ. Levels are on a 2×1 one with Γ, which can miss a band's edge, and so are HSE06's energies, as differences from r²SCAN+rVV10's. One-shot HSE06 is HSE06's energy and levels on r²SCAN+rVV10's orbitals, without self-consistency. There is no vibrational energy, substrate or electrode. The cell has 24 cation sites, 4 in each layer, so the dopants aren't dilute. At each depth the learned potential PET-MAD, with an electrostatic term of ours, searched their sites and surroundings, from the undoped film's r²SCAN+rVV10 structure. The dopants stay in the named layers of cations, or for an anion beside them, and anything that only balances their charge may lie about a layer further. The middle is only 2 layers under a face's, so it isn't the bulk. It is both central layers, which dopants may share, so the sign of the vacuum's step there can depend on which the search took. The faces' water and hydroxyls start as in the undoped film. Their protons may move, and their O may be replaced or taken, but they weren't otherwise searched again. A vacancy is the undoped film's site that ends empty, so one at an adsorbed water's or hydroxyl's place means that this has filled the vacancy in the lattice. r²SCAN+rVV10 relaxed the lowest few, with every atom free and steps from PET-MAD, and the other functionals' values are single points on the lowest that keeps the phase, or failing that the lowest. For the solution energy the undoped film takes up 2 NH3 and gives off 3 H2O, with molecules as free ones at 0 K. By our own mark, a doped film keeps its phase if the bonds of the half of its cations that lie furthest from the dopants are, as vectors, within 0.16 Å of the undoped film's on average.", "known_errors": ["r²SCAN+rVV10's segregation energies, against 4 estimated from annealed surfaces (Y in ZrO2 and Al2O3, Ca in MgO and Mg in Al2O3): 143% off on average (our mark is 50%), and 3 are too large in size; 4 of 4 have the right sign. This missed our marks. Their trends across dopants, and the solution energies, are unchecked.", "The crystals' ionisation energies in HSE06, one-shot or self-consistent, against 9 from photoemission on oxides and GaN: 7% off on average (our mark is 10%), and 3 are too large in size; the changes between them are 71% off (mark 50%), and 24 of 27 go the right way. This missed our marks.", "A search with twice the effort, from another seed, found a lower form, by over 0.05 eV a cell, in 3 of 35 of the dopants' depths that keep their phase. The largest gain was 1.05 eV a cell, or 70% of their mean solution energy.", "With hydrogen on the faces, the levels depend on which of several nearly tied arrangements is lowest. In 33 of our first 94 watered films with several forms, those within 0.1 eV of each other differed by over 0.5 eV in the vacuum's step, and by up to 1.9 eV, or 30% of an ionisation energy.", "In PBEsol, Quantum ESPRESSO's energies for each area differ from VASP's by 1.1% on average, in 82 of our bare films.", "On average over the 319 of our bare ZrO2 films that had both, one-shot HSE06 differs from self-consistent HSE06 by 0.2% in the energy for each area, +0.05 eV (+0.6%) in the ionisation energy and +0.12 eV (+2.4%) in the gap.", "A dopant's own empty level may be further off. One-shot gaps are wider than self-consistent ones by 10% in TiO2, 32% in CeO2, and within 5% of them in our other compounds that had both.", "A doped film often has several nearly tied forms, and which is lowest can change the vacuum's step by 1 eV, or as much as its whole size."], "doubts": ["Some of these results are doubtful; see the notes after them."], "thickness_at_the_crystal's_density_nm": 1.53, "the_polarisation's_positive_face": "bottom", "segregation_energy_eV_per_N": {"about": "The film's energy with the dopants there, over that with them in its middle.", "in the top layer": {"r²SCAN+rVV10": -0.941, "r²SCAN": -0.922, "PBEsol": -0.861, "LDA": -0.92, "one-shot HSE06": -0.874, "methods_agree_on_the_sign": "yes"}, "in the bottom layer": {"r²SCAN+rVV10": -0.802, "r²SCAN": -0.793, "PBEsol": -0.789, "LDA": -0.837, "one-shot HSE06": -0.74, "methods_agree_on_the_sign": "yes"}}, "about_the_edges": "Against the vacuum beside each face. The film's own edges are its last filled and first empty levels, wherever in the film they lie.", "the_undoped_film's_own_edges_eV": {"r²SCAN+rVV10": {"top": {"ionisation_energy": 5.89, "electron_affinity": 1.75}, "bottom": {"ionisation_energy": 6.8, "electron_affinity": 2.66}, "gap": 4.14}, "one-shot HSE06": {"top": {"ionisation_energy": 6.64, "electron_affinity": 1.3}, "bottom": {"ionisation_energy": 7.55, "electron_affinity": 2.22}, "gap": 5.34}}, "about_the_sites": "Coordinations are Hoppe's effective ones, with their weighted bond lengths, and charges are Bader's. A vacancy's place is the undoped film's O site that is left over when the others are paired with the doped film's anions. Those often move so that two or more sites share the vacancy, and another of them, a few Å away, could then as well have been given.", "with_the_dopants": {"in the top layer": {"search": "PET-MAD relaxed 1570 starts, of which 1 left the phase, and r²SCAN+rVV10 relaxed 4. Of PET-MAD's starts, 2 came from the forms that like dopants or hosts take. The others ended +0.96, +1.01 and +1.19 eV from this one.", "r²SCAN+rVV10_change_in_the_bonds_far_from_them_A": 0.01, "that_change_in_each_layer_from_the_top_A": [0.41, 0.28, 0.07, 0.02, 0.01, 0.01], "solution_energy_eV_per_N": {"r²SCAN+rVV10": 2.016, "r²SCAN": 1.962, "PBEsol": 1.754, "LDA": 1.961, "one-shot HSE06": 1.774, "methods_agree_on_the_sign": "yes"}, "change_from_the_undoped_film_in_the_top's_vacuum_over_the_bottom's_eV": {"r²SCAN+rVV10": 1.08, "r²SCAN": 1.08, "PBEsol": 1.04, "LDA": 1.06}, "the_film's_own_edges_eV": {"r²SCAN+rVV10": {"top": {"ionisation_energy": 6.54, "electron_affinity": 2.83}, "bottom": {"ionisation_energy": 6.38, "electron_affinity": 2.66}, "gap": 3.72}, "one-shot HSE06": {"top": {"ionisation_energy": 7.22, "electron_affinity": 2.39}, "bottom": {"ionisation_energy": 7.05, "electron_affinity": 2.22}, "gap": 4.83}}, "r²SCAN+rVV10_sites": [{"what": "O vacancy", "depth_under_the_top_layer_A": 1.27}, {"what": "N", "depth_under_the_top_layer_A": 1.12, "distances_to_those_before_A": [2.45], "as": "1 N on 4 cations at 2.19 Å, -1.73 e"}, {"what": "N", "depth_under_the_top_layer_A": -1.4, "distances_to_those_before_A": [4.34, 3.33], "as": "1 NH2 on 2 cations at 2.34 Å, -0.63 e"}]}, "in the middle": {"search": "PET-MAD relaxed 1327 starts, of which 395 left the phase, and r²SCAN+rVV10 relaxed 6. Of PET-MAD's starts, 1 came from the forms that like dopants or hosts take. The others ended -0.31 (out of the phase), -0.30 (out of the phase), +0.43, +0.46 and +0.47 eV from this one.", "r²SCAN+rVV10_change_in_the_bonds_far_from_them_A": 0.07, "that_change_in_each_layer_from_the_top_A": [0.39, 0.42, 0.28, 0.17, 0.05, 0.03], "solution_energy_eV_per_N": {"r²SCAN+rVV10": 2.958, "r²SCAN": 2.884, "PBEsol": 2.615, "LDA": 2.881, "one-shot HSE06": 2.647, "methods_agree_on_the_sign": "yes"}, "change_from_the_undoped_film_in_the_top's_vacuum_over_the_bottom's_eV": {"r²SCAN+rVV10": 0.31, "r²SCAN": 0.31, "PBEsol": 0.29, "LDA": 0.3}, "the_film's_own_edges_eV": {"r²SCAN+rVV10": {"top": {"ionisation_energy": 5.07, "electron_affinity": 2.03}, "bottom": {"ionisation_energy": 5.67, "electron_affinity": 2.62}, "gap": 3.05}, "one-shot HSE06": {"top": {"ionisation_energy": 5.62, "electron_affinity": 1.56}, "bottom": {"ionisation_energy": 6.21, "electron_affinity": 2.16}, "gap": 4.05}}, "r²SCAN+rVV10_sites": [{"what": "N", "depth_under_the_top_layer_A": 5.57, "as": "1 N on 3 cations at 2.08 Å, -1.64 e"}, {"what": "N", "depth_under_the_top_layer_A": 6.35, "distances_to_those_before_A": [3.78], "as": "1 N on 4 cations at 2.15 Å, -1.69 e"}, {"what": "O vacancy", "depth_under_the_top_layer_A": 1.25, "distances_to_those_before_A": [5.18, 5.6]}]}, "in the bottom layer": {"search": "PET-MAD relaxed 1378 starts, of which 0 left the phase, and r²SCAN+rVV10 relaxed 4. Of PET-MAD's starts, 1 came from the forms that like dopants or hosts take. The others ended +1.00, +1.00 and +1.09 eV from this one.", "r²SCAN+rVV10_change_in_the_bonds_far_from_them_A": 0.09, "that_change_in_each_layer_from_the_top_A": [0.03, 0.08, 0.14, 0.25, 0.56, 0.76], "solution_energy_eV_per_N": {"r²SCAN+rVV10": 2.156, "r²SCAN": 2.091, "PBEsol": 1.826, "LDA": 2.044, "one-shot HSE06": 1.907, "methods_agree_on_the_sign": "yes"}, "change_from_the_undoped_film_in_the_top's_vacuum_over_the_bottom's_eV": {"r²SCAN+rVV10": -0.61, "r²SCAN": -0.61, "PBEsol": -0.54, "LDA": -0.53}, "the_film's_own_edges_eV": {"r²SCAN+rVV10": {"top": {"ionisation_energy": 5.37, "electron_affinity": 1.76}, "bottom": {"ionisation_energy": 6.89, "electron_affinity": 3.28}, "gap": 3.61}, "one-shot HSE06": {"top": {"ionisation_energy": 5.98, "electron_affinity": 1.33}, "bottom": {"ionisation_energy": 7.49, "electron_affinity": 2.85}, "gap": 4.65}}, "r²SCAN+rVV10_sites": [{"what": "O vacancy", "depth_under_the_top_layer_A": 10.69}, {"what": "N", "depth_under_the_top_layer_A": 11.72, "distances_to_those_before_A": [5.26], "as": "1 N on 4 cations at 2.17 Å, -1.71 e"}, {"what": "N", "depth_under_the_top_layer_A": 13.97, "distances_to_those_before_A": [5.22, 3.27], "as": "1 NH2 on 2 cations at 2.28 Å, -0.62 e"}]}}, "r²SCAN+rVV10_structure_with_the_dopants_in_the_top_layer": {"cell_A": [[5.062, 0.0, 0.0], [0.0, 10.546, 0.0], [0.0, 0.0, 30.6]], "fractional_positions": {"H": "0.4527 0.6208 0.7718; 0.6583 0.7291 0.7543; 0.6807 0.4542 0.2420; 0.3014 0.1827 0.2282", "N": "0.5201 0.6647 0.7443; 0.5035 0.8705 0.6618", "O": "0.4744 0.1155 0.7370; 0.4995 0.3895 0.7367; 0.0080 0.8993 0.7179; 0.0515 0.4185 0.6779; 0.9480 0.1638 0.6769; 0.9257 0.6707 0.6749; 0.4474 0.6059 0.6575; 0.5366 0.3600 0.6549; 0.4606 0.1214 0.6533; 0.0675 0.8151 0.5973; 0.9331 0.0599 0.5933; 0.9205 0.5620 0.5931; 0.0764 0.3099 0.5920; 0.4542 0.6305 0.5746; 0.5388 0.3800 0.5737; 0.5438 0.8790 0.5730; 0.4727 0.1297 0.5719; 0.0777 0.4350 0.5116; 0.0845 0.9321 0.5114; 0.9278 0.1823 0.5106; 0.9289 0.6834 0.5105; 0.5444 0.3652 0.4909; 0.4622 0.6165 0.4907; 0.4620 0.1139 0.4902; 0.5465 0.8642 0.4899; 0.0811 0.3107 0.4317; 0.9228 0.0582 0.4295; 0.0919 0.8068 0.4290; 0.9182 0.5587 0.4289; 0.5361 0.3801 0.4088; 0.4558 0.1265 0.4082; 0.4614 0.6295 0.4060; 0.5546 0.8782 0.4050; 0.8935 0.1978 0.3538; 0.0865 0.9347 0.3509; 0.0747 0.4408 0.3494; 0.9303 0.6866 0.3494; 0.4285 0.1245 0.3268; 0.5279 0.3665 0.3266; 0.5449 0.8730 0.3191; 0.4651 0.6190 0.3189; 0.8663 0.0554 0.2834; 0.0515 0.3056 0.2716; 0.1136 0.8199 0.2667; 0.9197 0.5700 0.2642; 0.5310 0.3951 0.2432; 0.4221 0.1220 0.2411", "Zr": "0.3067 0.2569 0.6998; 0.7114 0.0204 0.6993; 0.2462 0.7599 0.6975; 0.7008 0.5001 0.6970; 0.7207 0.7317 0.6179; 0.2529 0.4783 0.6155; 0.7425 0.2289 0.6143; 0.2902 0.9839 0.6117; 0.7307 0.5136 0.5327; 0.2698 0.7613 0.5322; 0.2728 0.2641 0.5311; 0.7410 0.0127 0.5307; 0.2633 0.4835 0.4504; 0.7325 0.2284 0.4490; 0.7431 0.7320 0.4487; 0.2708 0.9793 0.4483; 0.2557 0.2640 0.3695; 0.7157 0.5096 0.3669; 0.2944 0.7673 0.3649; 0.7324 0.0212 0.3637; 0.8007 0.7339 0.2908; 0.2281 0.9938 0.2867; 0.2291 0.4678 0.2859; 0.6971 0.2324 0.2840"}}, "notes_on_the_results": {"doubts": ["The film with the dopants in the middle is only metastable. Another, in which the bonds far from them change by 0.23 Å, lies 0.31 eV a cell lower in r²SCAN+rVV10. No barrier towards the lower film was calculated, so this one may only rest on a shoulder on the way there.", "PET-MAD hasn't shown that the film with the dopants in the middle returns to its phase with the host's own atoms put back, so its values may include a lasting rearrangement of the host.", "With the host's own atoms put back, the film with the dopants in the bottom layer relaxes in PET-MAD to 1.67 eV over the undoped film, so its values probably include a lasting rearrangement of the host or its protons.", "With the dopants in the middle, the bonds of a face's layer change by 0.39 Å, though the film passes our mark, so the values that count from it include that rearrangement.", "The undoped film may have such a lower form too, whether or not its own record has found one, so this doesn't show that the dopants cause it."]}, "run_times": ["a crystal's r²SCAN+rVV10 relaxation in VASP, with steps from PET-MAD (12 atoms): 1,361 s on 16 vCPUs (AMD EPYC).", "a search of the faces with the learned potential PET-MAD, 4 runs (36 to 78 atoms): 276 to 700 s each on 16 vCPUs (AMD EPYC, Intel Xeon).", "a film's r²SCAN+rVV10 relaxation in VASP, with steps from PET-MAD, 17 runs (77 to 78 atoms): 842 to 2,012 s each on 16 vCPUs (AMD EPYC, Intel Xeon).", "a search of the dopants' sites with the learned potential PET-MAD, 16 runs (77 atoms): 325 to 1,574 s each on 32 vCPUs (AMD EPYC, Intel Xeon).", "a search of the dopants' sites with the learned potential PET-MAD, 4 runs (77 atoms): 29 to 57 s each on 8 vCPUs (AMD EPYC).", "a film's single points in VASP, in r²SCAN+rVV10, r²SCAN, PBEsol and the LDA, with Bader's charges by critic2, 4 runs (77 to 78 atoms): 1,826 to 3,666 s each on 16 vCPUs (AMD EPYC, Intel Xeon).", "a film's one-shot HSE06 single point in VASP, after one in r²SCAN+rVV10, 4 runs (77 to 78 atoms): 747 to 1,245 s each on 32 vCPUs (AMD EPYC).", "a crystal's single points in VASP, in r²SCAN+rVV10, r²SCAN, PBEsol and the LDA, with Bader's charges by critic2 (24 atoms): 511 s on 8 vCPUs (AMD EPYC).", "a crystal's one-shot HSE06 single point in VASP, after one in r²SCAN+rVV10 (24 atoms): 177 s on 16 vCPUs (AMD EPYC).", "a molecule's r²SCAN+rVV10 relaxation in VASP, and its single points in the other functionals, 2 runs (3 to 4 atoms): 344 to 457 s each on 16 vCPUs (AMD EPYC, Intel Xeon)."]}